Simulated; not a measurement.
{"formula": "SrPd3Zn2", "space_group": "P6/mmm", "property": "optical response and colour of a metal", "method": {"name": "r²SCAN", "program": "dft", "known_error": "In our tests on 21 metals, its reflectance near 633 nm missed the measured one by 4 percentage points in the median, but by 19 to 28 in copper, TiN and AuAl₂, and in an earlier test by 38 in VN."}, "notes": ["The spectrum is that of independent particles, without local fields or spin–orbit coupling. The free electrons' damping isn't calculated, but taken as 0.1 eV. The transitions between bands are smeared by 0.1 eV, and their lifetimes, which would smooth peaks and dips, are left out.", "A reflectance is a flat surface's at normal incidence, and the colour is that of its mirror reflection in daylight. They and ε are means over polarisations. The film is free-standing and has that mean ε, and the sunlight is AM1.5G. The sphere is far smaller than the wavelength, and a value for a range is a mean over photon energy. The dip is the lowest clear local minimum from 390 to 750 nm, and its place is only rough.", "The lowest plasmon is taken as the first energy at which ε₁ rises through zero with an ε₂ under 2, or under 5 if that zero is sharp. The strongest peak of energy loss can lie far higher. Over 8 eV ε₁ often grazes zero, so the plasmon can be many eV wide, and another zero could have counted. Its energy hasn't been tested against measurement."], "values": {"unscreened_plasma_energy_of_free_electrons_eV": 5.27, "least_unscreened_plasma_energy_over_polarisations_eV": 3.62, "polarisation_of_plasmon_and_onset": "along c", "lowest_plasmon_eV": 8.1, "interband_onset_eV": null, "reflectance_percent": {"450 nm": 60, "550 nm": 59, "633 nm": 56, "650 nm": 57}, "permittivity_at_633_nm": {"ε1": -4.7, "ε2": 18}, "dip_in_reflectance": {"wavelength_nm": 620, "reflectance_percent": 56}, "interband_ε2": {"0.5 eV": 31, "0.75 eV": 11, "1 eV": 9.2, "1.25 eV": 17, "1.5 eV": 24, "2 eV": 17, "3 eV": 6.9, "5 eV": 4.6}, "plasmonic_quality_−ε1/ε2_at_633_nm": 0.27, "colour_CIELAB": {"L*": 81, "a*": -2, "b*": -1, "C*": 3}, "sunlight_absorbed_by_an_opaque_piece_percent": 37, "daylight_through_a_10_nm_film_percent": 25, "width_of_hyperbolic_range_eV": 0.12, "absorption_of_a_small_sphere_in_water_um2_per_um3": {"400 to 700 nm": 21, "700 to 1350 nm": 4.0}, "mean_interband_ε2_from_800_to_2500_nm": 16}, "structure": {"cell": {"a": 5.665, "c": 3.938}, "sites": [["Sr", "1a", 0, 0, 0], ["Pd", "3g", 0.5, 0, 0.5], ["Zn", "2c", "1/3", "2/3", 0]], "relaxed_in": "r²SCAN", "starting_structure": "a calculated one from the Alexandria database"}, "ground_state": {"method": "r²SCAN", "program": "dft", "energy_above_hull_meV_per_atom": 0, "magnetic_order": "none"}, "notes_on_the_results": {"notes": ["The free electrons' plasma energy is 5.27 eV (3.6 across c and 7.6 along c). The plasmon is given for light polarised along c, where the crystal conducts best. With the transitions between bands, the lowest plasmon lies at 8.10 eV, where that polarisation's ε₁ rises through zero and ε₂, with the free electrons' part, is 1.5.", "Up to 8 eV, the mean ε₂ of the transitions between bands has a local peak of 25 at 1.5 eV. For light polarised along c, the ε₂ of the transitions between bands is already over 1 at 0.3 eV, the lowest energy that is looked at, so no onset is given. A clear window, in which it stays under 1 just above the plasmon, is looked for only where the plasmon lies under 5 eV.", "At 633 nm, by axis, ε is −6.1 + 20i across c and −1.7 + 12i along c. Depending on the polarisation, it reflects 60% across c and 48% along c, a contrast of 12 points.", "The absorption of a small sphere of it in water has no strong, clear peak between 0.5 and 5 eV, but rises to 88 μm² per μm³ by 5 eV. The sphere's plasmon needs ε₁ near −3.5 and a small ε₂.", "From 1.00 eV to 1.12 eV the crystal is hyperbolic: ε₁ is negative for one polarisation and positive for another, and in both larger in size than ε₂. The loss matters least at 1.04 eV, where ε is 15 + 14i across c and −56 + 9.3i along c. Its lower end is set by the positive ε₁, and just beyond it ε is 12 + 13i across c. Its upper end is set by the positive ε₁, and just beyond it ε is 18 + 18i across c."]}, "run_times": {"this_property": ["r²SCAN single point with independent-particle optics (6 atoms, 704 k-points, 53 empty bands): 9.6 min on 4 vCPUs (AMD EPYC)."]}}